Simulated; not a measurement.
{"formula": "Ba3Mg", "space_group": "Cmcm", "property": "plasma frequency and Fermi velocity", "method": {"name": "r²SCAN", "program": "The DFT code and BoltzTraP2 26.3.1", "known_error": "In our tests on 28 metals, its plasma frequencies missed the measured ones by 13% in the median and were mostly too high, most of all in the magnets Fe and FeSn, at 1.7 and 2.6 times the measured."}, "notes": ["BoltzTraP2 interpolated the bands from 240 irreducible k-points. The sums over the Fermi surface are at 300 K, without spin–orbit coupling. The plasma frequency is Drude's, unscreened. All electrons are taken to have one mean free path λ, which isn't calculated. Correlations that make electrons heavier are left out.", "These are the figures of the magnetic order that is given, and can change much with that order."], "caution": "The crystal's structure or ground state is in some doubt; see the notes after the results.", "values": {"plasma_frequency_eV": 1.81, "rms_fermi_velocity_1e5_m_per_s": 2.78, "resistivity_times_mean_free_path_1e-16_ohm_m2": 44.7, "lowest_plasma_frequency_eV": 1.54, "highest_plasma_frequency_eV": 2.23, "resistivity_times_mean_free_path_along_best_axis_1e-16_ohm_m2": 31.0, "resistivity_times_mean_free_path_along_worst_axis_1e-16_ohm_m2": 57.7}, "structure": {"cell": {"a": 10.912, "b": 12.448, "c": 6.206}, "sites": [["Ba", "4c", 0, 0.1, 0.25], ["Ba", "8g", 0.1975, 0.3815, 0.25], ["Mg", "4c", 0, 0.7011, 0.25]], "relaxed_in": "r²SCAN", "starting_structure": "a calculated one from the Alexandria database"}, "ground_state": {"method": "r²SCAN", "program": "dft", "energy_above_hull_meV_per_atom": 56, "magnetic_order": "ferrimagnetic", "kind_of_order_is_decided_in_this_method": false}, "notes_on_the_results": {"notes": ["The plasma frequency is 2.23 eV along c, 1.59 along a and 1.54 along b, with a root mean square of 1.81.", "The resistivity times λ is 31.0 × 10⁻¹⁶ Ω m² along c, 57.1 along a and 57.7 along b, with a harmonic mean of 44.7.", "The mean plasma frequency is 1.18 eV for the majority spin and 1.37 eV for the minority spin, which add in squares. In these sums the two spins have 0.41 and 0.45 states per eV and atom, with root-mean-square velocities of 2.64 and 2.90 × 10⁵ m/s. With one relaxation time, the current's spin polarisation is 15%, in favour of the minority spin.", "The remaining notes are on the crystal's structure and ground state.", "Started from a learned potential's guess instead, DFT relaxes the crystal into another form, with space group P6_3/mmc and 51.34 Å³ per atom, which is 12 meV per atom lower.", "Another structure of this formula, one from Alexandria in space group P4/mmm, lies 45 meV per atom below the crystal.", "DFT often gives a metal weak moments that the real one lacks, so this one's may not be real."]}, "run_times": {"this_property": ["r²SCAN single point with band energies, 5 runs (8 atoms, 200 k-points, spin-polarised): from 43 s (bands at 39 k-points) to 78 s (bands at 320 k-points) on 16 vCPUs (Intel Xeon), summing to 4.9 min.", "BoltzTraP2, band interpolation and Boltzmann transport, 3 runs (8 atoms, 15 bands): from 3 s (240 irreducible k-points) to 4 s (97 irreducible k-points) on 4 vCPUs (AMD EPYC), summing to 11 s.", "Together these used 79 vCPU-minutes."]}}